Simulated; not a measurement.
{"formula": "LaNiCuAl", "space_group": "R3m", "property": "optical response and colour of a metal", "method": {"name": "r²SCAN", "program": "dft", "known_error": "In our tests on 21 metals, its reflectance near 633 nm missed the measured one by 4 percentage points in the median, but by 19 to 28 in copper, TiN and AuAl₂, and in an earlier test by 38 in VN."}, "notes": ["The spectrum is that of independent particles, without local fields or spin–orbit coupling. The free electrons' damping isn't calculated, but taken as 0.1 eV. The transitions between bands are smeared by 0.1 eV, and their lifetimes, which would smooth peaks and dips, are left out.", "A reflectance is a flat surface's at normal incidence, and the colour is that of its mirror reflection in daylight. They and ε are means over polarisations. The film is free-standing and has that mean ε, and the sunlight is AM1.5G. The sphere is far smaller than the wavelength, and a value for a range is a mean over photon energy.", "r²SCAN puts the filled d bands of Cu too high, so any transitions from them begin too low, in a true metal by some tenths of an eV. r²SCAN misplaces the f levels of La, so the transitions from or to them are unreliable.", "The lowest plasmon is taken as the first energy at which ε₁ rises through zero with an ε₂ under 2, or under 5 if that zero is sharp. The strongest peak of energy loss can lie far higher. Over 8 eV ε₁ often grazes zero, so the plasmon can be many eV wide, and another zero could have counted. Its energy hasn't been tested against measurement."], "values": {"unscreened_plasma_energy_of_free_electrons_eV": 4.63, "least_unscreened_plasma_energy_over_polarisations_eV": 3.21, "polarisation_of_plasmon_and_onset": "across c", "lowest_plasmon_eV": 12.67, "interband_onset_eV": null, "reflectance_percent": {"450 nm": 48, "550 nm": 52, "633 nm": 60, "650 nm": 61}, "permittivity_at_633_nm": {"ε1": -6.1, "ε2": 15}, "interband_ε2": {"0.5 eV": 53, "0.75 eV": 38, "1 eV": 29, "1.25 eV": 25, "1.5 eV": 25, "2 eV": 14, "3 eV": 9.8, "5 eV": 6.8}, "plasmonic_quality_−ε1/ε2_at_633_nm": 0.41, "colour_CIELAB": {"L*": 79, "a*": 4, "b*": 5, "C*": 6}, "sunlight_absorbed_by_an_opaque_piece_percent": 39, "daylight_through_a_10_nm_film_percent": 33, "width_of_hyperbolic_range_eV": 0.0, "absorption_of_a_small_sphere_in_water_um2_per_um3": {"400 to 700 nm": 22, "700 to 1350 nm": 5.1}, "mean_interband_ε2_from_800_to_2500_nm": 32}, "structure": {"cell": {"a": 4.244, "c": 14.762}, "sites": [["La", "3a", 0, 0, 0], ["Ni", "3a", 0, 0, 0.1902], ["Cu", "3a", 0, 0, 0.8037], ["Al", "3a", 0, 0, 0.5073]], "relaxed_in": "r²SCAN", "starting_structure": "a calculated one from the Alexandria database"}, "ground_state": {"method": "r²SCAN", "program": "dft", "energy_above_hull_meV_per_atom": 23, "magnetic_order": "none"}, "notes_on_the_results": {"notes": ["The free electrons' plasma energy is 4.63 eV (5.2 across c and 3.2 along c). The plasmon is given for light polarised across c, where the crystal conducts best. That polarisation's ε₁ first rises through zero at 4.10 eV, but with an ε₂ of 5.0 that is too damped to count as a plasmon. The lowest zero that is sharp, or has little loss, is the plasmon at 12.67 eV.", "For light polarised across c, the ε₂ of the transitions between bands is already over 1 at 0.3 eV, the lowest energy that is looked at, so no onset is given. A clear window, in which it stays under 1 just above the plasmon, is looked for only where the plasmon lies under 5 eV.", "At 633 nm, by axis, ε is −8.8 + 13i across c and −0.63 + 19i along c. Depending on the polarisation, it reflects 64% across c and 54% along c, a contrast of 10 points.", "The absorption of a small sphere of it in water has no strong, clear peak between 0.5 and 5 eV, but rises to 68 μm² per μm³ by 5 eV. The sphere's plasmon needs ε₁ near −3.5 and a small ε₂.", "From 2.57 eV to 3.61 eV, ε₁ is negative for one polarisation and positive for another, and that is the widest of several such stretches. But to count as hyperbolic it has to be larger in size than ε₂ in both, and no such range is 0.05 eV wide. Within that stretch it comes nearest at 2.80 eV, where ε is −3.8 + 10i across c and 2.1 + 12i along c."]}, "run_times": {"this_property": ["r²SCAN single point with independent-particle optics (4 atoms, 700 k-points, 175-point k-mesh for the optics, 66 bands, k·p interpolation between the k-points): 37 s on 4 vCPUs (AMD EPYC)."]}}